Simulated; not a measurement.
{"formula": "PbCd2MnO6", "space_group": "P2_1/c", "property": "magnetic ground state among collinear orders", "method": {"name": "r²SCAN+U (U = 1.7 eV on Mn)", "program": "dft", "known_error": "On oxides and halides with a U in our tests, it told rightly whether a magnet has a net moment or is an antiferromagnet in 158 of 184, missed measured ordered moments by 0.3 μB on average, and gave an order to 10 of 11 that really have none. Its competing phases and elements may have used any of our builds. Put on one zero, their energies agreed within 0.13 meV per atom in nine of ten, but about one magnetic run in fifty ended in another state."}, "notes": ["The moments are spins alone, and a site's is that within a sphere whose radius is about 0.4 of its atom's shortest bond.", "The values with spin–orbit coupling rest on a further run, with no atom moved and the spins started along c. All the others leave it out.", "In our tests on oxides, the gap in r²SCAN with a U missed measured ones by 0.5 eV on average, and was about as often too wide as too narrow."], "caution": "Some of these results are doubtful; see the notes after them.", "structure": {"cell": {"a": 5.422, "b": 5.554, "c": 9.476, "beta": 124.41}, "sites": [["Pb", "2a", 0, 0, 0], ["Cd", "4e", 0.2642, 0.05, 0.7503], ["Mn", "2d", 0.5, 0, 0.5], ["O", "4e", 0.1549, 0.051, 0.2682], ["O", "4e", 0.2704, 0.6838, 0.0575], ["O", "4e", 0.3879, 0.2158, 0.0651]], "relaxed_in": "r²SCAN+U (U = 1.7 eV on Mn)", "starting_structure": "a calculated one from the Alexandria database"}, "values": {"magnetic_order": "ferromagnetic", "kind_of_order_is_decided_in_this_method": true, "net_moment_μB_per_formula_unit": 3.0, "magnetisation_T": 0.3, "site_moments_μB": {"Mn": 2.69}, "with_spin_orbit": {"sizes_of_spin_moments_μB": {"Mn": 2.69}, "net_spin_moment_μB_per_formula_unit": 3.0}, "without_it_on_the_same_k_points": {"sizes_of_spin_moments_μB": {"Mn": 2.69}, "net_spin_moment_μB_per_formula_unit": 3.0}, "list_of_orders": [{"order": "parallel spins", "energy_meV_per_magnetic_atom": 0}, {"order": "spins opposed in half of the Mn–Mn pairs at 5.42 Å, none at 5.49 Å and none at 5.55 Å", "energy_meV_per_magnetic_atom": 1.6}, {"order": "spins opposed in all of the Mn–Mn pairs at 5.42 Å, none at 5.49 Å and none at 5.55 Å", "energy_meV_per_magnetic_atom": 3.7}, {"order": "spins opposed in none of the Mn–Mn pairs at 5.42 Å, half at 5.49 Å and none at 5.55 Å", "energy_meV_per_magnetic_atom": 4.7}]}, "ground_state": {"method": "r²SCAN+U", "program": "dft", "energy_above_hull_meV_per_atom": 67}, "notes_on_the_results": {"notes": ["By their coarse meshes of k-points, the list's energies can be several meV off.", "This is the lowest state found from ten collinear starts. The list's distances and energies, per Mn, are from rougher runs with fewer k-points, on the structure relaxed from parallel spins. With the full k-points, and relaxed only where that promised a gain, the best other state of short period (spins opposed in all of the pairs at 5.42 Å, none at 5.49 Å and none at 5.55 Å) lies 3.5 meV per Mn higher. An order that turns over less often, as with two layers up and two down, or unevenly, as with one spin in four, lies closer to parallel spins, at +1.7 meV per Mn with the full k-points, but isn't counted as the best other state. The list leaves out further states, from +5.2 up."]}}